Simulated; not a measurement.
{"layers_of": "Br", "formula": "Br", "series": "Only the coverage changes.", "face": "Al₃Sc(111)", "about": "Part of a network of reactions for the thermal atomic layer deposition of Al3Sc on itself. The slab was cut from the crystal at rev-vdW-DF2's lattice (a = 4.094 Å), and is 7.3 Å thick, with its lowest 50% of atoms held and Al and Sc outermost. In rev-vdW-DF2 it had the lowest surface energy of 9 endings of 5 low-index faces that aren't polar, each in its smallest cell, at chemical potentials midway between those of the film's equilibria with its two neighbouring solids. In rev-vdW-DF2's tests of this slab with Cl, CO and an adatom, a finer k-mesh than the energies' moved an energy of adsorption by up to 0.03 eV (2.3%), a wider cell (where the site was the same) by 0.04 eV (2.8%), and more held layers by 0.11 eV (7.6%), where the percentages are of those energies' mean size.", "method": "Plane-wave PAW DFT in our DFT code. rev-vdW-DF2 made the structures and vibrations, from starts that learned potentials proposed, and r²SCAN+rVV10, optB88-vdW and RPBE are single points on those structures. optB88-vdW is close kin to rev-vdW-DF2, so their agreement shows little. RPBE has no dispersion, so it binds large fragments too weakly, to the slab and to each other. A star marks what is adsorbed. Energies are electronic, with no zero-point energy unless they say so. PET-MAD ran with D3 dispersion. The slab is Al48Sc16, with its lowest 32 atoms held, in a cell of 1.16 nm² by 22.5 Å, with a dipole correction. Its k-mesh is 2×2 shifted for structures and 3×3 shifted for energies, which are extrapolated from a Gaussian smearing of 0.2 eV. Each energy had a search for lower electronic states. rev-vdW-DF2's also tested for a magnet, and the other methods have spin only where it found one. Each layer is the lowest that was found with every copy whole and touching the slab, and with no atom of the slab over about 1.8 Å from its site. It has to repeat with the cell, so an order that doesn't fit is missed. Copies may not come within bonding distance, of about 1.25 single bonds, except by metal, Si or B atoms, or as bare P. Nothing here tests a layer against breaking up, or against a compound of the film.", "known_errors": ["Against 9 binding energies of H, O and small molecules on Ru, Rh and Ir, derived from measurements, the mean absolute error was 0.33 eV (29% of the mean size) in rev-vdW-DF2, 0.49 (43%) in r²SCAN+rVV10, 0.33 (29%) in optB88-vdW and 0.29 (25%) in RPBE. In rev-vdW-DF2, all of them were too strong. RPBE's error is mostly that of NH₃ and two alkanes, which it binds too weakly or not at all. In rev-vdW-DF2, 7 differences between them of over 0.2 eV (0.61 on average) were 25% off, and 100% had the right sign. So rev-vdW-DF2 missed our pass mark (0.2 eV and 25%, with differences under 50% off and 85% right in sign). Trends between faces are barely tested. No measured case had a halogen, a precursor or a large ligand, or was on Mo or a compound.", "Against the 7 densest layers seen in vacuum on Ru and Rh, the mean absolute error was 0.10 of a layer (17% of the mean size) in rev-vdW-DF2, 0.14 (23%) in r²SCAN+rVV10, 0.10 (17%) in optB88-vdW and 0.08 (14%) in RPBE. Ours end where one more molecule binds by under 30 kT, partly at assumed temperatures, and Cl's and Br's were 56% and 31% too dense in rev-vdW-DF2, though slow sticking may limit the measured ones. Against 2 measured falls of binding with coverage on Ru, the mean absolute error was 0.18 eV (41% of the mean size) in rev-vdW-DF2, 0.15 (34%) in r²SCAN+rVV10, 0.18 (40%) in optB88-vdW and 0.07 (16%) in RPBE. So rev-vdW-DF2 met our pass mark (20% in the layers, and 0.2 eV and 50% in the falls). No measured case was of a large ligand, or on Mo or a compound.", "For 42 random fragments and faces, a search twice as long from another seed differed by 0.010 eV a copy on average over 216 counts (4% of their mean change with coverage), and 0.24 at worst, where no atom of the slab had moved by over 0.8 Å. Where one had, it was 0.037 eV a copy on average over 69 counts (11% of their mean change with coverage), and 0.23 at worst.", "In 54 random cases with no spin in the narrower cells, VASP's r²SCAN+rVV10 gave the changes in a copy's mean energy with coverage within 0.011 eV of this program's on average (2.4% of their mean size), and 0.05 eV at worst."], "search": "At each count the learned potential PET-MAD began 64 to 80 relaxations, of ordered and random arrangements and of changes to the lowest. Another learned potential also ranked the lowest, with short anneals. DFT relaxed up to 4 of each count, and a lower one may exist.", "reaction": "½ Br2(g) → Br*", "how_to_read": "A further copy's energy is the mean for those added since the row before. Structures have z from the clean slab's highest atom. Only the last listed copy vibrates, with everything else still, and it needn't be a typical one.", "clean_face_in_rev-vdW-DF2": {"sides_Å": [[11.58, 0.0], [-5.79, 10.03]], "repeats_of_its_smallest_cell": 4, "work_function_eV": 4.43, "highest_atoms_Å": "Sc 0.00 0.00 -0.20; Sc -2.90 5.02 -0.20; Sc 5.79 0.00 -0.20; Sc 2.89 5.02 -0.20; Al -2.90 10.00 -0.02; Al -0.01 4.99 -0.02; Al 2.89 10.00 -0.02; Al 5.78 4.99 -0.02; Al 1.43 2.52 0.00; Al -1.46 7.53 0.00; Al 7.22 2.52 0.00; Al 4.33 7.53 0.00; Al -1.43 2.53 -0.02; Al -4.32 7.54 -0.02; Al 4.36 2.53 -0.02; Al 1.47 7.54 -0.02"}, "layers": [{"copies": 1, "per_nm²": 0.9, "each_further_copy_eV": {"rev-vdW-DF2": -2.31, "r²SCAN+rVV10": -2.46, "optB88-vdW": -2.34, "RPBE": -1.91, "range": "0.55 eV, 24% of their mean size (0.15 eV without RPBE)", "signs": "agree"}, "in_rev-vdW-DF2": {"copies_by_their_bonds": {"Br to 2 Al and 1 Sc": 1}, "bonds_to_the_slab_Å": {"Br–Al": "2.81 to 2.83", "Br–Sc": "2.66"}, "mean_bader_charge_e": -0.73, "work_function_eV": 4.5, "largest_move_of_a_slab_atom_Å": 0.14, "the_last_copy's_wavenumbers_cm-1": "29 62 139", "structure_Å": "Br 1.49 5.80 2.05"}}, {"copies": 2, "per_nm²": 1.7, "each_further_copy_eV": {"rev-vdW-DF2": -2.33, "r²SCAN+rVV10": -2.49, "optB88-vdW": -2.35, "RPBE": -1.94, "range": "0.55 eV, 24% of their mean size (0.16 eV without RPBE)", "signs": "agree"}, "mean_of_all_copies_eV": {"rev-vdW-DF2": -2.32, "r²SCAN+rVV10": -2.48, "optB88-vdW": -2.35, "RPBE": -1.92}, "in_rev-vdW-DF2": {"copies_by_their_bonds": {"Br to 2 Al and 1 Sc": 2}, "bonds_to_the_slab_Å": {"Br–Al": "2.78 to 2.80", "Br–Sc": "2.68"}, "to_the_nearest_other_copy_Å": "5.79", "mean_bader_charge_e": -0.74, "work_function_eV": 4.54, "largest_move_of_a_slab_atom_Å": 0.13, "the_last_copy's_wavenumbers_cm-1": "35 66 138", "structure_Å": "Br -4.30 5.82 2.05; Br 4.39 0.80 2.05"}}, {"copies": 4, "per_nm²": 3.4, "each_further_copy_eV": {"rev-vdW-DF2": -2.22, "r²SCAN+rVV10": -2.36, "optB88-vdW": -2.26, "RPBE": -1.82, "range": "0.54 eV, 25% of their mean size (0.14 eV without RPBE)", "signs": "agree"}, "mean_of_all_copies_eV": {"rev-vdW-DF2": -2.27, "r²SCAN+rVV10": -2.42, "optB88-vdW": -2.3, "RPBE": -1.87}, "in_rev-vdW-DF2": {"copies_by_their_bonds": {"Br to 1 Al and 1 Sc": 4}, "bonds_to_the_slab_Å": {"Br–Al": "2.60", "Br–Sc": "2.69"}, "to_the_nearest_other_copy_Å": "5.78", "mean_bader_charge_e": -0.73, "work_function_eV": 4.73, "largest_move_of_a_slab_atom_Å": 0.17, "the_last_copy's_wavenumbers_cm-1": "33 73 142", "structure_Å": "Br 1.32 5.40 2.08; Br 10.01 0.39 2.08; Br 7.11 5.39 2.08; Br 4.21 0.39 2.08"}}, {"copies": 5, "per_nm²": 4.3, "each_further_copy_eV": {"rev-vdW-DF2": -2.06, "r²SCAN+rVV10": -2.21, "optB88-vdW": -2.08, "RPBE": -1.55, "range": "0.66 eV, 33% of their mean size (0.15 eV without RPBE)", "signs": "agree"}, "mean_of_all_copies_eV": {"rev-vdW-DF2": -2.23, "r²SCAN+rVV10": -2.38, "optB88-vdW": -2.26, "RPBE": -1.81}, "in_rev-vdW-DF2": {"copies_by_their_bonds": {"Br to 2 Al and 1 Sc": 3, "Br to 1 Al and 1 Sc": 2}, "bonds_to_the_slab_Å": {"Br–Al": "2.58 to 3.00", "Br–Sc": "2.67 to 2.78"}, "to_the_nearest_other_copy_Å": "3.51 to 5.33", "mean_bader_charge_e": -0.73, "work_function_eV": 4.71, "largest_move_of_a_slab_atom_Å": 0.21, "the_last_copy_is_bonded": "Br to 2 Al and 1 Sc", "the_last_copy's_wavenumbers_cm-1": "36 99 138", "structure_Å": "Br 4.54 1.06 2.07; Br 6.93 5.82 2.02; Br 2.49 6.46 2.04; Br 10.46 1.18 2.04; Br -1.15 5.58 2.03"}}, {"copies": 6, "per_nm²": 5.2, "each_further_copy_eV": {"rev-vdW-DF2": -2.08, "r²SCAN+rVV10": -2.26, "optB88-vdW": -2.13, "RPBE": -1.64, "range": "0.62 eV, 31% of their mean size (0.18 eV without RPBE)", "signs": "agree"}, "mean_of_all_copies_eV": {"rev-vdW-DF2": -2.2, "r²SCAN+rVV10": -2.36, "optB88-vdW": -2.24, "RPBE": -1.78}, "in_rev-vdW-DF2": {"copies_by_their_bonds": {"Br to 1 Al and 1 Sc": 4, "Br to 2 Al and 1 Sc": 2}, "bonds_to_the_slab_Å": {"Br–Al": "2.50 to 2.83", "Br–Sc": "2.69 to 2.77"}, "to_the_nearest_other_copy_Å": "3.55 to 3.90", "mean_bader_charge_e": -0.72, "work_function_eV": 4.82, "largest_move_of_a_slab_atom_Å": 0.28, "the_last_copy_is_bonded": "Br to 1 Al and 1 Sc", "the_last_copy's_wavenumbers_cm-1": "44 93 148", "structure_Å": "Br 4.84 1.22 2.11; Br 8.49 3.12 1.99; Br 5.59 8.14 1.99; Br 1.95 6.24 2.11; Br -1.94 6.48 2.15; Br 0.95 1.47 2.16"}}, {"copies": 7, "per_nm²": 6.0, "each_further_copy_eV": {"rev-vdW-DF2": -1.89, "r²SCAN+rVV10": -2.02, "optB88-vdW": -1.89, "RPBE": -1.29, "range": "0.73 eV, 41% of their mean size (0.13 eV without RPBE)", "signs": "agree"}, "mean_of_all_copies_eV": {"rev-vdW-DF2": -2.16, "r²SCAN+rVV10": -2.31, "optB88-vdW": -2.19, "RPBE": -1.71}, "in_rev-vdW-DF2": {"copies_by_their_bonds": {"Br to 1 Al and 1 Sc": 4, "Br to 2 Al and 1 Sc": 3}, "bonds_to_the_slab_Å": {"Br–Al": "2.52 to 2.77", "Br–Sc": "2.70 to 2.79"}, "to_the_nearest_other_copy_Å": "3.52 to 3.63", "mean_bader_charge_e": -0.73, "work_function_eV": 4.77, "largest_move_of_a_slab_atom_Å": 0.23, "the_last_copy_is_bonded": "Br to 1 Al and 1 Sc", "the_last_copy's_wavenumbers_cm-1": "58 65 140", "structure_Å": "Br 0.06 8.21 1.98; Br 9.74 0.47 2.07; Br 5.21 1.68 2.05; Br 4.56 5.79 1.96; Br 1.16 4.78 2.12; Br 1.67 0.80 1.95; Br 8.13 6.44 2.05"}}, {"copies": 8, "per_nm²": 6.9, "each_further_copy_eV": {"rev-vdW-DF2": -2.02, "r²SCAN+rVV10": -2.19, "optB88-vdW": -2.04, "RPBE": -1.46, "range": "0.73 eV, 38% of their mean size (0.17 eV without RPBE)", "signs": "agree"}, "mean_of_all_copies_eV": {"rev-vdW-DF2": -2.14, "r²SCAN+rVV10": -2.3, "optB88-vdW": -2.17, "RPBE": -1.68}, "in_rev-vdW-DF2": {"copies_by_their_bonds": {"Br to 1 Al and 1 Sc": 4, "Br to 2 Al and 1 Sc": 4}, "bonds_to_the_slab_Å": {"Br–Al": "2.52 to 2.71", "Br–Sc": "2.77 to 2.78"}, "to_the_nearest_other_copy_Å": "3.57", "mean_bader_charge_e": -0.73, "work_function_eV": 4.78, "largest_move_of_a_slab_atom_Å": 0.23, "the_last_copy_is_bonded": "Br to 2 Al and 1 Sc", "the_last_copy's_wavenumbers_cm-1": "50 96 136", "structure_Å": "Br 4.03 9.75 2.07; Br 5.15 1.67 2.07; Br 1.13 4.74 2.07; Br -3.53 6.68 2.07; Br 4.52 5.85 1.95; Br 0.09 8.20 1.95; Br 8.78 3.19 1.95; Br 1.63 0.83 1.95"}}, {"copies": 9, "per_nm²": 7.7, "each_further_copy_eV": {"rev-vdW-DF2": -1.56, "r²SCAN+rVV10": -1.79, "optB88-vdW": -1.57, "RPBE": -0.83, "range": "0.96 eV, 67% of their mean size (0.23 eV without RPBE)", "signs": "agree"}, "mean_of_all_copies_eV": {"rev-vdW-DF2": -2.08, "r²SCAN+rVV10": -2.24, "optB88-vdW": -2.1, "RPBE": -1.59}, "in_rev-vdW-DF2": {"copies_by_their_bonds": {"Br to 1 Al and 1 Sc": 6, "Br to 2 Al and 1 Sc": 3}, "bonds_to_the_slab_Å": {"Br–Al": "2.48 to 2.94", "Br–Sc": "2.69 to 2.78"}, "to_the_nearest_other_copy_Å": "3.38 to 3.45", "mean_bader_charge_e": -0.71, "work_function_eV": 4.85, "largest_move_of_a_slab_atom_Å": 0.3, "the_last_copy_is_bonded": "Br to 1 Al and 1 Sc", "the_last_copy's_wavenumbers_cm-1": "83 108 146", "structure_Å": "Br 1.13 4.92 2.08; Br 7.86 3.54 2.03; Br 4.92 1.47 2.03; Br 1.54 1.24 1.93; Br 0.93 8.55 2.09; Br -2.11 6.58 2.08; Br 9.73 0.71 1.94; Br 6.09 8.08 1.93; Br 4.58 5.06 2.02"}}, {"copies": 10, "per_nm²": 8.6, "each_further_copy_eV": {"rev-vdW-DF2": -0.78, "r²SCAN+rVV10": -0.95, "optB88-vdW": -0.78, "RPBE": 0.0, "range": "0.95 eV, 151% of their mean size (0.17 eV without RPBE)", "signs": "too near zero to tell"}, "mean_of_all_copies_eV": {"rev-vdW-DF2": -1.95, "r²SCAN+rVV10": -2.11, "optB88-vdW": -1.97, "RPBE": -1.43}, "in_rev-vdW-DF2": {"copies_by_their_bonds": {"Br to 1 Al and 1 Sc": 10}, "bonds_to_the_slab_Å": {"Br–Al": "2.40 to 2.51", "Br–Sc": "2.69 to 2.81"}, "to_the_nearest_other_copy_Å": "3.23 to 3.47", "mean_bader_charge_e": -0.7, "work_function_eV": 4.9, "largest_move_of_a_slab_atom_Å": 0.32, "the_last_copy's_wavenumbers_cm-1": "83 125 153", "structure_Å": "Br 3.87 6.49 1.96; Br 6.78 8.26 2.02; Br 1.34 1.49 1.99; Br 1.07 4.88 1.97; Br 0.78 8.54 1.98; Br 4.85 1.53 2.07; Br 9.66 -0.05 2.02; Br -1.91 6.58 2.03; Br -2.02 3.18 1.96; Br 6.69 4.74 2.06"}}, {"copies": 12, "per_nm²": 10.3, "each_further_copy_eV": {"rev-vdW-DF2": -1.13, "r²SCAN+rVV10": -1.33, "optB88-vdW": -1.1, "RPBE": -0.29, "range": "1.04 eV, 108% of their mean size (0.23 eV without RPBE)", "signs": "agree"}, "mean_of_all_copies_eV": {"rev-vdW-DF2": -1.81, "r²SCAN+rVV10": -1.98, "optB88-vdW": -1.82, "RPBE": -1.24}, "in_rev-vdW-DF2": {"copies_by_their_bonds": {"Br to 1 Al and 1 Sc": 12}, "bonds_to_the_slab_Å": {"Br–Al": "2.41 to 2.42", "Br–Sc": "2.73 to 2.74"}, "to_the_nearest_other_copy_Å": "3.32", "mean_bader_charge_e": -0.7, "work_function_eV": 4.87, "largest_move_of_a_slab_atom_Å": 0.28, "the_last_copy's_wavenumbers_cm-1": "121 141 156", "structure_Å": "Br 3.86 6.67 1.94; Br 6.72 8.36 1.95; Br 0.97 1.66 1.94; Br 6.76 1.65 1.94; Br 0.97 5.04 1.95; Br 0.93 8.36 1.95; Br 3.86 0.02 1.95; Br 9.65 0.02 1.95; Br 3.82 3.35 1.95; Br -1.93 6.67 1.94; Br -1.97 3.35 1.95; Br 6.76 5.04 1.95"}}], "denser_layers": "With 13 copies PET-MAD's relaxations left no such layer: one of the slab's atoms left its site (19 starts); a copy rose out of contact with the slab (7 starts); two copies came within bonding distance (6 starts). DFT didn't try that count. So the last row is where the search ended, and a real layer may saturate before or after it.", "unevenness": "In rev-vdW-DF2 these counts lie above patches of a thinner and a denser layer: 10 (0.23 eV a cell). Either the copies gather into islands, or the cell or the search missed a lower arrangement.", "whether_the_methods_agree_on_further_copies": {"margin_eV": 0.05, "on_each_member's_sign": {"agree": 9, "disagree": 0, "too_close_to_tell": 1}, "on_each_pair's_order": {"agree": 42, "disagree": 0, "too_close_to_tell": 3}}, "run_times": ["a search for a fragment's layers with the learned potential PET-MAD (80 atoms): 1,519 s on 16 vCPUs (AMD EPYC).", "anneals by molecular dynamics, and relaxations with a learned potential, and not DFT, 10 runs (65 to 76 atoms): 79 to 122 s each on one shared H100.", "relaxations with a learned potential, and not DFT, 10 runs (65 to 76 atoms): 1 to 2 s each on one shared H100.", "rev-vdW-DF2 relaxation of a slab in our DFT code, 39 runs (64 to 76 atoms): 17 to 77 s each on 16 vCPUs (AMD EPYC).", "rev-vdW-DF2 single point on a slab in our DFT code, with a search for lower electronic states, 12 runs (64 to 76 atoms): 12 to 209 s each on 16 vCPUs (AMD EPYC).", "r²SCAN+rVV10 single point on a slab in our DFT code, with a search for lower electronic states, 11 runs (64 to 76 atoms): 64 to 112 s each on 16 vCPUs (AMD EPYC).", "optB88-vdW single point on a slab in our DFT code, with a search for lower electronic states, 11 runs (64 to 76 atoms): 23 to 32 s each on 16 vCPUs (AMD EPYC).", "RPBE single point on a slab in our DFT code, with a search for lower electronic states, 11 runs (64 to 76 atoms): 21 to 29 s each on 16 vCPUs (AMD EPYC).", "rev-vdW-DF2 force constants of an adsorbate by finite differences in our DFT code, 10 runs (65 to 76 atoms): 51 to 73 s each on 16 vCPUs (AMD EPYC)."]}